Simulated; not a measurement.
{"formula": "Ba2AuGaN", "space_group": "P2_1/m", "property": "relaxed structure and formation energy", "method": {"name": "r²SCAN+rVV10", "program": "dft"}, "notes": ["A learned potential took the relaxation's first steps, and DFT finished it. No distortion of lower symmetry was looked for, except any that an order of spins or orbitals brings, so the crystal may be unstable against one.", "The values with spin–orbit coupling rest on a further run, with no atom moved. All the others leave it out.", "The hull is built from a list of measured and predicted phases of these elements, in the same method. Most of those were relaxed by a learned potential and then loosely by DFT, which in a few left the potential's cell as it was.", "In our tests the cohesive energies of 22 transition metals missed by 0.4 eV per atom on average, and a compound carries its elements' errors in proportion.", "The states at the Fermi level are averaged over about 0.1 eV.", "A label such as Ba1 counts that element's sites, in the structure's order.", "The formation energy is relative to bcc Ba, fcc Au, α-Ga and N₂ molecules.", "Our list of phases has no other structure of this formula, so none was compared."], "values": {"formation_energy_eV_per_atom": -0.69, "energy_above_hull_meV_per_atom": 57, "cohesive_energy_eV_per_atom": 3.91, "band_gap_eV": 0.0, "states_at_fermi_level_per_eV_per_atom": 0.4, "unenhanced_sommerfeld_coefficient_mJ_per_K2_per_mol_of_atoms": 0.94, "density_g_per_cm3": 7.03, "volume_Å3_per_atom": 26.22, "magnetic_order": "none", "formation_energy_with_spin_orbit_eV_per_atom": -0.693, "band_gap_with_spin_orbit_eV": 0.0, "states_at_fermi_level_with_spin_orbit_per_eV_per_atom": 0.4, "dimensions_of_bonding": 3, "is_polar": false, "nearest_neighbours_Å": {"Ga–N": 1.88, "Au–Ga": 2.61, "Ba–N": 2.66}, "neighbours": {"Ba1": "2 N at 2.91 Å (97° apart), 3 Ga (1 at 3.26 and 2 at 3.29 Å) and 3 Au (2 at 3.38 and 1 at 3.65 Å)", "Ba2": "3 N (1 at 2.66 and 2 at 2.88 Å), 2 Ga at 3.51 Å and 3 Au (1 at 3.55 and 2 at 3.59 Å)", "Au": "2 Ga at 2.61 Å (113° apart) and 6 Ba at 3.38 to 3.65 Å", "Ga": "1 N at 1.88 Å, 2 Au at 2.61 Å and 5 Ba (1 at 3.26, 2 at 3.29 and 2 at 3.51 Å)", "N": "1 Ga at 1.88 Å and 5 Ba (1 at 2.66, 2 at 2.88 and 2 at 2.91 Å) [NGaBa₅ octahedron, angles 82 to 98°]"}, "shortest_distances_of_other_pairs_Å": {"Ba–Ba": 3.8}, "lowest_mixture_of_other_formulas": [{"formula": "Ba3Ga2N4", "space_group": "Pnna", "share_of_atoms": 0.429, "formation_energy_eV_per_atom": -0.792, "structure_is_from": "the Materials Project"}, {"formula": "BaAu", "space_group": "Pnma", "share_of_atoms": 0.286, "formation_energy_eV_per_atom": -0.756, "structure_is_from": "the Materials Project"}, {"formula": "BaAuGa", "space_group": "P2_13", "share_of_atoms": 0.171, "formation_energy_eV_per_atom": -0.72, "structure_is_from": "OQMD"}, {"formula": "Ba6Ga5N", "space_group": "R-3c", "share_of_atoms": 0.114, "formation_energy_eV_per_atom": -0.597, "structure_is_from": "the Materials Project"}], "energy_above_that_mixture_meV_per_atom": 57}, "structure": {"cell": {"a": 7.347, "b": 4.368, "c": 8.726, "beta": 110.56}, "sites": [["Ba", "2e", 0.1698, 0.25, 0.3835], ["Ba", "2e", 0.2099, 0.25, 0.9605], ["Au", "2e", 0.648, 0.25, 0.3042], ["Ga", "2e", 0.5546, 0.25, 0.7156], ["N", "2e", 0.8233, 0.25, 0.8352]], "relaxed_in": "r²SCAN+rVV10", "before_relaxation": {"source": "a calculated one from the Alexandria database", "space_group": "P2_1/m", "cell": {"a": 7.553, "b": 4.35, "c": 9.144, "beta": 110.9}, "sites": [["Ba", "2e", 0.1832, 0.25, 0.3915], ["Ba", "2e", 0.2027, 0.25, 0.9595], ["Au", "2e", 0.6598, 0.25, 0.2956], ["Ga", "2e", 0.5537, 0.25, 0.7287], ["N", "2e", 0.8192, 0.25, 0.836]]}}, "notes_on_the_results": {"notes": ["Through its 2 N, Ba1 shares an edge with 1 Ba, and corners with 6 Ba (Ba–N–Ba 90 to 176°). Through its 3 N, Ba2 shares edges with 3 Ba, and corners with 6 Ba (Ba–N–Ba 90 to 176°). That count leaves out Au and Ga.", "No moments survive from a start with parallel spins."], "on_the_method": {"known_error": "On compounds with a large volume per atom in our tests, it missed measured formation enthalpies by 0.06 eV per atom and volumes by 1.7% on average. Its competing phases and elements may have used any of our builds. Put on one zero, their energies agreed within 0.13 meV per atom in nine of ten, but about one magnetic run in fifty ended in another state."}}, "run_times": {"relaxation_and_ground_state": ["The learned potential PET-MAD, first guess at the structure, which DFT may not use (10 atoms): 17 s on 4 vCPUs (AMD EPYC).", "r²SCAN+rVV10 single point, 2 runs (10 atoms): 13 s (120 k-points, light settings) and 22 s (36 k-points, spin-polarised) on 4 vCPUs (AMD EPYC).", "r²SCAN+rVV10 single point, 2 runs (10 atoms): 11 s (120 k-points, spin-polarised, light settings) and 12 s (360 k-points) on 16 vCPUs (AMD EPYC).", "r²SCAN+rVV10 relaxation (10 atoms, 144 k-points, 8 steps): 22 s on 16 vCPUs (AMD EPYC).", "r²SCAN+rVV10 single point with band energies (10 atoms, 180 k-points, bands at 252 k-points): 19 s on 16 vCPUs (AMD EPYC).", "r²SCAN+rVV10 single point with density of states (10 atoms, 80 k-points, 640-point k-mesh for the density of states): 13 s on 16 vCPUs (AMD EPYC).", "r²SCAN+rVV10+SOC single point with density of states (10 atoms, 80 k-points, 640-point k-mesh for the density of states): 53 s on 16 vCPUs (AMD EPYC).", "Together these used 38 vCPU-minutes."]}}